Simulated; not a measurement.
{"step": "Ru(EtCp)(dmpd)* + H* → Ru(dmpd)* + EtCpH*", "covered_by": "H*, 16 in the cell, or 10.1 a nm²", "abbreviations": {"dmpd": "2,4-dimethylpentadienyl, C7H11", "EtCpH": "1-ethylcyclopentadiene, C7H10", "EtCp": "ethylcyclopentadienyl, C7H9"}, "face": "Ru(0001)", "about": "Part of a network of reactions for the thermal atomic layer deposition of Ru on itself. The slab was cut from the crystal at rev-vdW-DF2's lattice (a = 2.711, c = 4.276 Å), and is 6.4 Å thick, with its lowest 50% of atoms held. In rev-vdW-DF2's tests of this slab with Cl, CO and an adatom, a finer k-mesh than the energies' moved an energy of adsorption by up to 0.01 eV (0.5%), a wider cell (where the site was the same) by 0.01 eV (0.6%), and more held layers by 0.07 eV (3.3%), where the percentages are of those energies' mean size.", "method": "Plane-wave PAW DFT in our DFT code. rev-vdW-DF2 made the structures and vibrations, from starts that learned potentials proposed, and r²SCAN+rVV10, optB88-vdW and RPBE are single points on those structures. optB88-vdW is close kin to rev-vdW-DF2, so their agreement shows little. RPBE has no dispersion, so it binds large fragments too weakly, to the slab and to each other. A star marks what is adsorbed. Energies are electronic, with no zero-point energy unless they say so. PET-MAD ran with D3 dispersion. The slab is Ru100, with its lowest 50 atoms held, in a cell of 1.59 nm² by 27.5 Å, with a dipole correction. Its k-mesh is 2×2 shifted for structures and 3×3 shifted for energies, which are extrapolated from a Gaussian smearing of 0.2 eV. Each energy had a search for lower electronic states. rev-vdW-DF2's also tested for a magnet, and the other methods have spin only where it found one. In a bond or a structure the slab's atoms are marked (s) and the layer's (l), and z is from the slab's highest atom under the layer alone. Atoms count as bonded within 1.22 times the sum of their covalent radii plus 0.1 Å, and hollows of different stacking aren't told apart. Wavenumbers are with the slab held still, so by the reduced mass the stretch of a bond to one of its atoms is too low, by up to about half where that atom is much the lighter. The layer is held still too, so the stretch of a heavy atom's bond to one of its light atoms can be several times too low. The layer's copies are spectators, and whatever the equation names is added to them. Every structure has that same count, which stay whole on the slab but are arranged anew, and its energy is taken against the layer alone, as its own search arranged it, which needn't be the lowest way. What is added can squeeze the spectators into the rest of a small cell, which can cost more than on a wide face at this coverage. Only a metal atom that is added, bare or in a complex, may bond to spectators, and not if one of its ligands is their like. Any other bond to one counts as another species, and so as another step. Whether such a layer would form, or last at a process's temperature, isn't tested here. Each reactant and product is at its lowest found, in a cell of its own with the whole layer. But Ru(EtCp)(dmpd)* was sought by landing the free molecule, so a lower form may lie behind a barrier. A path may pass through such a form, and the values still count from the given one.", "the_layer_alone_in_rev-vdW-DF2": {"copies_by_their_bonds": {"H to 3 Ru": 16}}, "search": "The learned potential PET-MAD began 64 scans, and refined the lowest. DFT tried 3 of its lowest paths, and a lower one may exist. Moves between sites, of the spectators too, are taken to be faster than the step.", "known_errors": ["Against 15 barriers of small molecules on Ru, Rh, Ir and NiAl, derived from measurements (three are those of functionals that match molecular beams, one of them RPBE), the mean absolute error was 0.41 eV (46% of the mean size) in rev-vdW-DF2, 0.50 (55%) in r²SCAN+rVV10, 0.35 (39%) in optB88-vdW and 0.16 (18%) in RPBE. On average rev-vdW-DF2 put the 7 from the gas 0.56 eV (77%) too low, the 5 splittings on the surface 0.29 eV (31%) too low and the 3 recombinations 0.28 eV (22%) too high. In rev-vdW-DF2, 29 differences between them of over 0.2 eV (0.87 on average) were 58% off, and 86% had the right sign. So rev-vdW-DF2 missed our pass mark (0.2 eV and 25%, with differences under 50% off and 85% right in sign). RPBE met it. Trends between faces are barely tested. No measured case had a halogen, a precursor or a large ligand, or was on Mo or a silicide.", "In all 26 whole reactions that were checked against tabulated enthalpies (of metal halides, carbonyls and RuO₄), all four methods put the way from the gaseous precursor to the film too far uphill, by a mean 1.6 to 1.9 eV a molecule (47% to 57% of the mean size). Their spread doesn't show this error, and how it's shared among the steps is unknown.", "That check is of clean faces. Among spectators only two values were checked, water's binding among O on Ru and CO's barrier to burning among O on Rh (with 0.44 of a layer, against the measured 0.5), and the mean absolute error was 0.18 eV (20% of the mean size) in rev-vdW-DF2, 0.33 (37%) in r²SCAN+rVV10, 0.18 (21%) in optB88-vdW and 0.27 (30%) in RPBE. These are too few for a pass.", "A lower arrangement may exist. A fragment that is no step's reactant has seldom had such a start.", "Of 161 random states and tops on covered faces, a search twice as long from another seed found one lower by over 0.1 eV for 29 (18%), by 1.12 eV at most, and only a higher one for 25. It found one for 1 of the 2 that had none.", "In 14 random cases with no spin in the narrower cells, VASP's r²SCAN+rVV10 gave the saddles' heights over their two ends within 0.008 eV of this program's on average (1.0% of their mean size), and 0.04 eV at worst."], "outcome": "On the lowest proposed path DFT couldn't converge this step's saddle, so the barrier is only an estimate, which may be too high or too low. The top is no stationary point: DFT relaxed it with its reacting coordinates held where PET-MAD's path was highest, and with springs on any other bond within the adsorbate that was about to part. Its distances from the slab were held too, as a first relaxation slid away from that point or was otherwise unsound. ", "in_rev-vdW-DF2": {"apart": {"Ru(EtCp)(dmpd)*": "H to 1 Ru (×2)", "H*": "H to 3 Ru"}, "at_the_top": {"bonds_to_the_slab_Å": {"C28–Ru(s)": [2.21], "C30–Ru(s)": [2.39], "C32–Ru(s)": [2.17], "C34–Ru(s)": [2.35], "H36–Ru(s)": [1.71, 1.87]}, "own_bonds_Å": {"Ru1–C2": 2.15, "Ru1–C5": 2.15, "C2–C5": 1.43, "C5–C6": 1.5, "Ru1–C10": 2.17, "C5–C10": 1.43, "Ru1–C12": 2.14, "C10–C12": 1.43, "Ru1–C13": 2.09, "C12–C13": 1.45, "C12–C16": 1.5, "C20–C24": 1.52, "C24–C27": 1.5, "Ru1–C28": 2.39, "C27–C28": 1.46, "Ru1–C30": 2.38, "C28–C30": 1.48, "C30–C32": 1.48, "C27–C34": 1.43, "C32–C34": 1.48}, "bader_charge_e": -0.16, "bader_charges_e": {"Ru1": 0.63, "C2": -0.11, "C5": -0.07, "C6": 0.03, "C10": -0.1, "C12": -0.05, "C13": -0.09, "C16": 0.02, "C20": 0.02, "C24": 0.05, "C27": -0.07, "C28": -0.24, "C30": -0.26, "C32": -0.16, "C34": -0.11}, "work_function_eV": {"the_layer_alone": 5.28, "with_it": 3.62}, "to_the_nearest_spectators_Å": ["H15–H(l) 2.06", "H25–H(l) 2.10", "H19–H(l) 2.32"]}}, "notes": ["Some of the clean face's values are from a cell of another width.", "The clean face's top is no saddle.", "The two faces' tops are bound in unlike ways, so their difference includes a change of path."], "run_times": ["a search for a fragment's layers with the learned potential PET-MAD (138 atoms): 2,236 s on 16 vCPUs (AMD EPYC).", "anneals by molecular dynamics, and relaxations with a learned potential, and not DFT (116 atoms): 110 s on one shared H100.", "relaxations with a learned potential, and not DFT (116 atoms): 1 s on one shared H100.", "rev-vdW-DF2 relaxation of a slab in our DFT code, 5 runs (116 atoms): 65 to 386 s each on 16 vCPUs (AMD EPYC, Intel Xeon).", "rev-vdW-DF2 single point on a slab in our DFT code, with a search for lower electronic states, 4 runs (116 to 152 atoms): 39 to 1,400 s each on 16 vCPUs (AMD EPYC).", "a search for a fragment's poses with the learned potential PET-MAD (135 atoms): 786 s on 16 vCPUs (AMD EPYC).", "a search for a step's saddles with the learned potential PET-MAD, 2 runs (136 to 152 atoms): 5,216 to 8,613 s each on 16 vCPUs (AMD EPYC).", "a search for a fragment's poses among spectators with the learned potential PET-MAD (151 atoms): 522 s on 16 vCPUs (AMD EPYC).", "rev-vdW-DF2 search for a saddle and its ends in our DFT code, with the learned potential PET-MAD choosing the steps (152 atoms): 24,580 s on 16 vCPUs (AMD EPYC).", "r²SCAN+rVV10 single point on a slab in our DFT code, with a search for lower electronic states, 2 runs (116 to 152 atoms): 326 to 643 s each on 16 vCPUs (AMD EPYC).", "optB88-vdW single point on a slab in our DFT code, with a search for lower electronic states, 2 runs (116 to 152 atoms): 128 to 214 s each on 16 vCPUs (AMD EPYC).", "RPBE single point on a slab in our DFT code, with a search for lower electronic states, 2 runs (116 to 152 atoms): 71 to 162 s each on 16 vCPUs (AMD EPYC).", "rev-vdW-DF2 relaxation of a held top in our DFT code, with the learned potential PET-MAD choosing the steps (152 atoms): 349 s on 16 vCPUs (AMD EPYC).", "rev-vdW-DF2 force constants of an adsorbate by finite differences in our DFT code, 6 runs (152 atoms): 1,896 to 2,362 s each on 16 vCPUs (AMD EPYC)."]}